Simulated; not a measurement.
{"formula": "TiVC", "space_group": "Pnma", "property": "optical response and colour of a metal", "method": {"name": "r²SCAN", "program": "dft", "known_error": "In our tests on 21 metals, its reflectance near 633 nm missed the measured one by 4 percentage points in the median, but by 19 to 28 in copper, TiN and AuAl₂, and in an earlier test by 38 in VN."}, "notes": ["The spectrum is that of independent particles, without local fields or spin–orbit coupling. The free electrons' damping isn't calculated, but taken as 0.1 eV. The transitions between bands are smeared by 0.1 eV, and their lifetimes, which would smooth peaks and dips, are left out.", "A reflectance is a flat surface's at normal incidence, and the colour is that of its mirror reflection in daylight. They and ε are means over polarisations. The film is free-standing and has that mean ε, and the sunlight is AM1.5G. The sphere is far smaller than the wavelength, and a value for a range is a mean over photon energy.", "The lowest plasmon is taken as the first energy at which ε₁ rises through zero with an ε₂ under 2, or under 5 if that zero is sharp. The strongest peak of energy loss can lie far higher. Over 8 eV ε₁ often grazes zero, so the plasmon can be many eV wide, and another zero could have counted. Its energy hasn't been tested against measurement."], "values": {"unscreened_plasma_energy_of_free_electrons_eV": 3.57, "least_unscreened_plasma_energy_over_polarisations_eV": 2.38, "polarisation_of_plasmon_and_onset": "along b", "lowest_plasmon_eV": 17.35, "interband_onset_eV": null, "reflectance_percent": {"450 nm": 48, "550 nm": 49, "633 nm": 50, "650 nm": 51}, "permittivity_at_633_nm": {"ε1": 5.5, "ε2": 20}, "interband_ε2": {"0.5 eV": 26, "0.75 eV": 30, "1 eV": 27, "1.25 eV": 23, "1.5 eV": 23, "2 eV": 19, "3 eV": 17, "5 eV": 11}, "colour_CIELAB": {"L*": 75, "a*": 0, "b*": 0, "C*": 1}, "sunlight_absorbed_by_an_opaque_piece_percent": 47, "daylight_through_a_10_nm_film_percent": 23, "width_of_hyperbolic_range_eV": 0.0, "absorption_of_a_small_sphere_in_water_um2_per_um3": {"400 to 700 nm": 12, "700 to 1350 nm": 5.1}, "mean_interband_ε2_from_800_to_2500_nm": 26}, "structure": {"cell": {"a": 5.08, "b": 3.019, "c": 9.323}, "sites": [["Ti", "4c", 0.0835, 0.25, 0.1287], ["V", "4c", 0.4193, 0.25, 0.8841], ["C", "4c", 0.2437, 0.25, 0.4972]], "relaxed_in": "r²SCAN", "starting_structure": "a calculated one from the Alexandria database"}, "ground_state": {"method": "r²SCAN", "program": "dft", "energy_above_hull_meV_per_atom": 66, "magnetic_order": "none"}, "notes_on_the_results": {"notes": ["The free electrons' plasma energy is 3.57 eV (3.3 along a, 4.7 along b and 2.4 along c). The plasmon is given for light polarised along b, where the crystal conducts best. That polarisation's ε₁ first rises through zero at 1.07 eV, but with an ε₂ of 23 that is too damped to count as a plasmon. The lowest zero that is sharp, or has little loss, is the plasmon at 17.35 eV.", "For light polarised along b, the ε₂ of the transitions between bands is already over 1 at 0.3 eV, the lowest energy that is looked at, so no onset is given. A clear window, in which it stays under 1 just above the plasmon, is looked for only where the plasmon lies under 5 eV.", "At 633 nm, depending on the polarisation, it reflects 50% along a, 49% along b and 51% along c, a contrast of 2 points.", "The absorption of a small sphere of it in water has no strong, clear peak between 0.5 and 5 eV, but rises to 46 μm² per μm³ by 5 eV. The sphere's plasmon needs ε₁ near −3.5 and a small ε₂.", "From 4.00 eV to 4.76 eV, ε₁ is negative for one polarisation and positive for another, and that is the widest of several such stretches. But to count as hyperbolic it has to be larger in size than ε₂ in both, and no such range is 0.05 eV wide. Within that stretch it comes nearest at 4.57 eV, where ε is −1.7 + 9.6i along a, 2.3 + 13i along b and −2.2 + 13i along c."]}, "run_times": {"this_property": ["r²SCAN single point with independent-particle optics (12 atoms, 448 k-points, 87 empty bands, k·p interpolation between the k-points): 23 min on 4 vCPUs (AMD EPYC)."]}}